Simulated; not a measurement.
{"material": "amorphous SiO₂/largely crystalline HfO₂ with an oxide layer of 75% Sc and 25% Zr", "family": "dipole layers between amorphous silica and largely crystalline hafnia", "design": {"dopant": "Sc", "codopant": "Zr", "share": 25}, "added_cations_1e14_per_cm2": {"Sc": 5.44, "Zr": 1.81}, "method": "Learned potentials made this structure. NEP89 quenched the two films, and PET-MAD relaxed them, and then, with every mass set to 25 u, melted the middle of the stack at 5000 K, held it at 3200 K for 4.5 ps, cooled it to 1400 K in 9 ps and then to 100 K, and relaxed it. r²SCAN at 500 eV (PAW, Γ point, dipole correction) then relaxed it for up to 12 steps, towards 0.12 eV/Å. Atoms tagged 0 stayed where the potentials put them, and those tagged 2 moved as one body. The undoped stacks' and crystalline oxides' values were calculated beforehand in the DFT code, with the same PAW files. A threshold shift is the vacuum step of a blank, which is the same stack with a layer of HfO₂, less this stack's.", "check_against_measurements": "This method missed its check: for six elements, differences between mean shifts were 0.32 V off, where 0.25 was allowed and predicting no change gives 0.44. That supports a large change's direction, and not its size. The other quantities are unchecked. Measured with Sc alone, in other stacks: −0.05 V for a whole film of its oxide, with fixed charge taken out (Adachi et al., ECS Transactions 11(4), 157, 2007). No measured shift was compared for Zr.", "limits": "There is no silicon channel, gate metal or fixed charge, and the layer was put at the interface by hand. The potentials have no explicit long-range electrostatics. PET-MAD's energies favour large dipoles more than r²SCAN's do, so it probably exaggerates differences between layers. The slab's free faces can set its gap. The melt's height is fixed by an assumed volume for each oxide, which the added thickness mostly repeats.", "note": "This is one small glass. Its step scatters from glass to glass by 0.6 to 1.2 V, depending on the layer, so only the mean of many is a prediction. A state's shares are as the DFT code divides it among the atoms, and another division would give other shares.", "zero_of_the_shifts": "The blank only adds HfO₂ to HfO₂, which should shift nothing, yet its vacuum step lies 0.26 ± 0.05 V from that of the stack with no layer, for an unknown cause. So the zero of these shifts is unsure by about that much, and those from the blank were mostly more negative than the measured ones. This layer's mean shift is negative from the blank and positive from the stack with no layer, so the calculation doesn't show which way it moves a threshold.", "threshold_shift_of_all_cells_V": {"mean": -0.124, "standard_error": 0.065, "cells": 127, "mean_from_the_stack_with_no_layer": 0.14}, "r2SCAN": {"vacuum_step_hafnia_less_silica_eV": -1.501, "slab_gap_eV": 4.272, "highest_filled_state_shares": {"O": 0.95, "Si": 0.0, "Hf": 0.04, "Zr": 0.01, "Sc": 0.0}, "lowest_empty_state_shares": {"O": 0.35, "Si": 0.01, "Hf": 0.21, "Zr": 0.29, "Sc": 0.14}, "threshold_shift_V": 0.954, "largest_force_left_eV_per_angstrom": 0.556, "dopants": {"Sc": {"effective_coordination_number": 4.76, "oxygen_bond_angstrom": 2.067, "share_of_its_oxygens_on_Si": 0.5, "share_of_its_oxygens_on_Hf": 0.55}, "Zr": {"effective_coordination_number": 6.34, "oxygen_bond_angstrom": 2.162, "share_of_its_oxygens_on_Si": 0.18, "share_of_its_oxygens_on_Hf": 0.73}}, "Si_O_Si_bridges": 40, "oxygens_on_one_Si": 16, "O_O_bonds": 0}, "structure_from_the_learned_potentials": {"cell_angstrom": [10.5, 10.5, 29.0], "elements": "O O Si Si O O O O O Si O O O Si Si Si O O Si O Si O O Si O Si O Si O O O O O O O Si Si O Si O Si Si Si O O O Si Si O Si O O O O Si O O Si O O O O O O Si O O O O O Si O Hf O O O O Hf Hf Hf O O O O O Hf O Hf O Hf O O O O Hf Hf O O Hf O O O Hf Hf Hf O O O O Hf O O Hf O O Hf Hf O O O O O O O O Hf O Hf O O O O Hf O O O Hf Hf O Hf O O Hf O Zr Sc O Sc O O O O Sc Sc Sc Sc O O O O O O O O Zr", "tags": "010111000101001111101011001110110110000000100001010000011011101101010011221212221111212121112222121211121222112221121122122111121112122122211212111111111111111111111", "positions_angstrom": [[4.548, 9.423, 6.486], [9.868, 3.608, 9.499], [1.286, 8.733, 9.095], [0.654, 2.69, 9.825], [6.345, 0.34, 15.296], [3.433, 1.85, 11.038], [8.358, 1.677, 8.656], [8.595, 7.397, 7.949], [8.01, 4.345, 7.761], [4.414, 5.832, 10.42], [7.079, 8.586, 5.996], [0.241, 1.866, 11.206], [4.397, 6.359, 8.873], [4.321, 5.8, 7.376], [2.547, 5.443, 16.062], [3.896, 1.758, 12.578], [8.824, 8.633, 10.156], [8.094, 2.135, 11.867], [9.604, 2.433, 12.349], [0.946, 1.65, 8.638], [9.369, 7.335, 9.394], [2.76, 8.645, 8.407], [6.333, 1.18, 10.118], [5.923, 1.756, 15.97], [8.089, 6.135, 5.77], [7.242, 4.876, 6.417], [5.288, 5.79, 13.667], [3.479, 2.957, 9.874], [3.363, 6.824, 15.786], [6.336, 0.711, 5.514], [5.858, 6.279, 11.025], [3.355, 6.388, 11.502], [6.229, 2.314, 7.553], [3.404, 9.519, 16.57], [3.725, 4.289, 15.893], [0.662, 1.818, 7.027], [0.393, 9.435, 6.42], [3.767, 2.085, 8.488], [6.037, 2.273, 5.956], [2.039, 2.406, 6.451], [8.977, 3.139, 8.225], [6.831, 1.205, 8.554], [9.111, 5.486, 11.962], [0.237, 0.528, 6.121], [6.647, 10.227, 7.933], [4.456, 2.57, 5.815], [3.451, 2.866, 7.07], [6.391, 6.191, 12.546], [1.895, 8.942, 5.978], [3.292, 2.877, 15.129], [9.952, 2.892, 6.942], [6.951, 3.549, 5.444], [3.434, 4.455, 7.353], [9.718, 8.455, 5.827], [8.378, 7.651, 6.362], [4.454, 4.179, 10.241], [1.968, 3.596, 9.941], [3.227, 8.516, 6.833], [7.612, 5.121, 12.478], [1.833, 2.394, 15.414], [1.518, 5.181, 14.864], [3.613, 6.975, 6.506], [5.504, 1.632, 12.579], [10.133, 1.656, 13.622], [6.135, 9.835, 6.436], [9.079, 6.064, 10.454], [0.512, 7.299, 9.272], [7.017, 7.642, 12.954], [0.296, 9.447, 8.033], [5.799, 5.492, 6.81], [6.783, 1.153, 11.698], [1.427, 9.555, 10.475], [1.577, 0.122, 22.026], [5.412, 8.876, 21.547], [6.728, 5.329, 17.601], [0.209, 0.126, 23.499], [9.318, 10.479, 19.439], [9.414, 1.871, 23.126], [1.576, 7.122, 22.025], [9.414, 8.87, 23.129], [6.97, 9.033, 17.814], [6.431, 0.191, 19.833], [4.368, 3.949, 19.084], [4.59, 6.933, 18.561], [5.457, 7.125, 23.505], [10.484, 1.772, 19.419], [8.269, 0.121, 23.554], [3.024, 7.768, 17.672], [2.689, 1.872, 21.742], [0.613, 5.34, 19.176], [1.289, 7.13, 19.881], [1.298, 8.859, 17.868], [0.21, 7.125, 23.499], [8.269, 3.622, 23.553], [4.161, 8.87, 23.13], [6.826, 7.122, 22.031], [9.25, 7.804, 18.413], [0.162, 5.378, 21.542], [6.424, 8.957, 14.568], [7.937, 1.872, 21.743], [0.865, 1.391, 17.646], [8.793, 2.341, 18.545], [5.694, 5.355, 19.357], [1.577, 3.622, 22.025], [5.65, 8.749, 19.373], [8.268, 7.121, 23.556], [5.457, 0.124, 23.504], [7.938, 5.373, 21.742], [6.536, 3.23, 15.646], [5.299, 2.215, 19.439], [7.94, 8.871, 21.743], [5.458, 3.624, 23.505], [4.161, 5.371, 23.131], [1.884, 8.215, 13.803], [8.075, 5.547, 15.539], [4.162, 1.871, 23.132], [7.868, 0.353, 18.096], [8.907, 0.612, 16.463], [0.162, 8.876, 21.542], [5.411, 5.377, 21.548], [1.086, 3.533, 19.817], [0.209, 3.623, 23.497], [3.016, 3.623, 23.553], [6.688, 7.138, 19.989], [9.529, 5.093, 18.142], [10.481, 8.559, 14.555], [6.76, 3.652, 19.94], [6.826, 0.121, 22.032], [3.722, 9.213, 19.024], [4.528, 8.678, 13.86], [6.246, 1.655, 17.605], [3.017, 0.122, 23.554], [2.485, 0.168, 18.09], [0.162, 1.877, 21.54], [2.69, 8.872, 21.739], [1.339, 0.119, 19.882], [9.413, 5.372, 23.127], [6.825, 3.622, 22.031], [5.41, 1.877, 21.547], [10.497, 1.54, 15.703], [10.217, 6.959, 15.83], [3.016, 7.122, 23.552], [0.058, 8.821, 19.421], [2.689, 5.372, 21.741], [9.969, 5.227, 14.818], [8.238, 3.852, 17.284], [6.256, 7.428, 15.819], [1.113, 0.023, 12.058], [3.579, 3.039, 13.524], [1.967, 5.712, 17.575], [4.299, 1.742, 15.712], [9.688, 3.45, 15.794], [3.464, 6.994, 13.414], [8.416, 8.771, 11.989], [5.991, 5.314, 15.647], [2.956, 9.732, 14.673], [8.453, 8.671, 15.116], [7.15, 10.22, 12.337], [2.92, 0.536, 13.077], [9.763, 6.509, 13.06], [9.878, 4.068, 12.413], [0.895, 10.177, 15.212], [3.63, 1.454, 18.861], [10.099, 9.442, 12.769], [8.196, 7.323, 16.769]]}, "structure_after_r2SCAN": {"cell_angstrom": [10.5, 10.5, 29.0], "elements": "O O Si Si O O O O O Si O O O Si Si Si O O Si O Si O O Si O Si O Si O O O O O O O Si Si O Si O Si Si Si O O O Si Si O Si O O O O Si O O Si O O O O O O Si O O O O O Si O Hf O O O O Hf Hf Hf O O O O O Hf O Hf O Hf O O O O Hf Hf O O Hf O O O Hf Hf Hf O O O O Hf O O Hf O O Hf Hf O O O O O O O O Hf O Hf O O O O Hf O O O Hf Hf O Hf O O Hf O Zr Sc O Sc O O O O Sc Sc Sc Sc O O O O O O O O Zr", "tags": "010111000101001111101011001110110110000000100001010000011011101101010011221212221111212121112222121211121222112221121122122111121112122122211212111111111111111111111", "positions_angstrom": [[4.548, 9.423, 6.486], [9.896, 3.579, 9.49], [1.286, 8.733, 9.095], [0.671, 2.656, 9.838], [6.625, 0.112, 15.302], [3.63, 1.739, 10.932], [8.358, 1.677, 8.656], [8.595, 7.397, 7.949], [8.01, 4.345, 7.761], [4.379, 5.816, 10.402], [7.079, 8.586, 5.996], [0.245, 1.763, 11.151], [4.397, 6.359, 8.873], [4.321, 5.8, 7.376], [2.672, 5.242, 15.88], [4.051, 1.547, 12.452], [8.902, 8.495, 10.313], [8.126, 2.018, 11.872], [9.641, 2.308, 12.299], [0.946, 1.65, 8.638], [9.376, 7.281, 9.389], [2.76, 8.645, 8.407], [6.382, 1.099, 10.122], [6.067, 1.582, 15.712], [8.089, 6.135, 5.77], [7.242, 4.876, 6.417], [5.268, 5.624, 13.519], [3.52, 2.932, 9.881], [3.561, 6.584, 15.756], [6.336, 0.711, 5.514], [5.813, 6.329, 10.958], [3.279, 6.305, 11.467], [6.229, 2.314, 7.553], [3.68, 9.239, 16.432], [3.906, 4.114, 15.737], [0.662, 1.818, 7.027], [0.393, 9.435, 6.42], [3.767, 2.085, 8.488], [6.037, 2.273, 5.956], [2.039, 2.406, 6.451], [8.977, 3.139, 8.225], [6.831, 1.205, 8.554], [9.05, 5.301, 11.764], [0.237, 0.528, 6.121], [6.647, 10.227, 7.933], [4.456, 2.57, 5.815], [3.451, 2.866, 7.07], [6.38, 6.079, 12.431], [1.895, 8.942, 5.978], [3.486, 2.739, 14.916], [9.952, 2.892, 6.942], [6.951, 3.549, 5.444], [3.434, 4.455, 7.353], [9.718, 8.455, 5.827], [8.378, 7.651, 6.362], [4.482, 4.168, 10.222], [1.999, 3.523, 10.039], [3.227, 8.516, 6.833], [7.545, 4.956, 12.254], [1.963, 2.533, 15.205], [1.73, 5.178, 14.577], [3.613, 6.975, 6.506], [5.626, 1.241, 12.595], [10.254, 1.502, 13.517], [6.135, 9.835, 6.436], [9.042, 5.897, 10.267], [0.512, 7.299, 9.272], [7.071, 7.448, 12.966], [0.296, 9.447, 8.033], [5.799, 5.492, 6.81], [6.925, 0.906, 11.662], [1.382, 9.524, 10.502], [1.814, 0.0, 21.69], [5.648, 8.755, 21.211], [6.826, 5.102, 17.327], [0.445, 0.004, 23.163], [9.492, 10.3, 19.025], [9.651, 1.75, 22.79], [1.813, 7.0, 21.689], [9.651, 8.749, 22.793], [7.3, 8.762, 17.603], [6.651, 0.04, 19.47], [4.524, 3.737, 18.984], [4.71, 6.758, 18.418], [5.694, 7.003, 23.169], [10.697, 1.65, 19.074], [8.505, -0.0, 23.218], [3.096, 7.532, 17.578], [2.925, 1.75, 21.406], [0.488, 5.354, 18.826], [1.616, 7.028, 19.467], [1.342, 8.738, 17.44], [0.446, 7.003, 23.163], [8.505, 3.501, 23.217], [4.398, 8.749, 22.794], [7.062, 7.001, 21.695], [9.594, 7.266, 18.488], [0.398, 5.256, 21.206], [6.505, 8.636, 14.587], [8.173, 1.751, 21.406], [1.227, 1.373, 17.421], [9.134, 2.071, 17.857], [5.828, 5.178, 19.088], [1.813, 3.501, 21.689], [5.817, 8.591, 19.076], [8.505, 7.0, 23.22], [5.694, 0.002, 23.167], [8.174, 5.252, 21.406], [6.624, 3.04, 15.265], [5.559, 2.038, 19.141], [8.176, 8.75, 21.407], [5.694, 3.502, 23.169], [4.397, 5.25, 22.795], [1.913, 8.09, 14.091], [8.157, 5.362, 15.247], [4.398, 1.749, 22.796], [8.098, 0.139, 17.607], [9.501, -0.06, 16.136], [0.399, 8.755, 21.206], [5.647, 5.255, 21.212], [1.009, 3.517, 19.444], [0.445, 3.502, 23.161], [3.253, 3.501, 23.217], [6.886, 6.982, 19.652], [9.474, 4.955, 17.66], [10.578, 8.836, 15.054], [7.022, 3.49, 19.59], [7.063, -0.0, 21.695], [3.841, 9.043, 18.849], [4.639, 8.407, 13.768], [6.587, 1.651, 17.302], [3.253, 0.0, 23.218], [2.743, -0.005, 17.782], [0.398, 1.755, 21.204], [2.927, 8.751, 21.403], [1.56, 0.02, 19.56], [9.65, 5.25, 22.791], [7.062, 3.501, 21.695], [5.647, 1.756, 21.211], [10.751, 1.569, 15.587], [10.307, 6.825, 15.769], [3.252, 7.0, 23.216], [0.248, 8.693, 19.113], [2.926, 5.251, 21.404], [10.111, 5.245, 14.553], [8.27, 3.613, 16.816], [6.312, 7.135, 15.815], [1.114, -0.043, 12.158], [3.786, 2.893, 13.333], [1.963, 5.46, 17.334], [4.437, 1.509, 15.446], [9.806, 3.38, 15.408], [3.36, 6.812, 13.41], [8.704, 8.48, 12.207], [6.019, 5.146, 15.388], [3.189, 9.577, 14.549], [8.498, 8.324, 15.08], [7.458, 10.015, 12.232], [3.031, 0.378, 12.93], [9.694, 6.378, 12.804], [9.871, 3.945, 12.316], [1.399, 10.417, 15.121], [4.042, 1.253, 18.258], [10.271, 9.312, 13.109], [8.314, 6.874, 16.755]]}, "run_times": ["melt and quench of 2 cells with the learned potential PET-MAD, 64 runs (165 atoms): 1,986 to 4,777 s each on 4 vCPUs (AMD EPYC, Intel Xeon).", "r²SCAN relaxation, 128 runs (165 atoms): 116 to 967 s each on 16 vCPUs (AMD EPYC, Intel Xeon).", "HSE06 single point, 4 runs (165 atoms): 430 to 681 s each on 16 vCPUs (AMD EPYC)."]}